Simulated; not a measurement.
{"formula": "Pt5Cu2In", "space_group": "Pbam", "property": "optical response and colour of a metal", "method": {"name": "r²SCAN", "program": "dft", "known_error": "In our tests on 21 metals, its reflectance near 633 nm missed the measured one by 4 percentage points in the median, but by 19 to 28 in copper, TiN and AuAl₂, and in an earlier test by 38 in VN."}, "notes": ["The spectrum is that of independent particles, without local fields or spin–orbit coupling. The free electrons' damping isn't calculated, but taken as 0.1 eV. The transitions between bands are smeared by 0.1 eV, and their lifetimes, which would smooth peaks and dips, are left out.", "A reflectance is a flat surface's at normal incidence, and the colour is that of its mirror reflection in daylight. They and ε are means over polarisations. The film is free-standing and has that mean ε, and the sunlight is AM1.5G. The sphere is far smaller than the wavelength, and a value for a range is a mean over photon energy.", "r²SCAN puts the filled d bands of Cu too high, so any transitions from them begin too low, in a true metal by some tenths of an eV.", "The lowest plasmon is taken as the first energy at which ε₁ rises through zero with an ε₂ under 2, or under 5 if that zero is sharp. The strongest peak of energy loss can lie far higher. Over 8 eV ε₁ often grazes zero, so the plasmon can be many eV wide, and another zero could have counted. Its energy hasn't been tested against measurement."], "structure": {"cell": {"a": 5.506, "b": 11.004, "c": 3.948}, "sites": [["Pt", "2a", 0, 0, 0], ["Pt", "4g", 0.0064, 0.2513, 0], ["Pt", "4h", 0.2457, 0.6237, 0.5], ["Cu", "4h", 0.234, 0.8691, 0.5], ["In", "2c", 0, 0.5, 0]], "relaxed_in": "r²SCAN", "starting_structure": "a calculated one from the Alexandria database"}, "values": {"unscreened_plasma_energy_of_free_electrons_eV": 4.16, "least_unscreened_plasma_energy_over_polarisations_eV": 3.92, "polarisation_of_plasmon_and_onset": "along a", "lowest_plasmon_eV": 22.49, "interband_onset_eV": null, "reflectance_percent": {"450 nm": 61, "550 nm": 67, "633 nm": 69, "650 nm": 69}, "permittivity_at_633_nm": {"ε1": -14, "ε2": 23}, "interband_ε2": {"0.5 eV": 131, "0.75 eV": 84, "1 eV": 57, "1.25 eV": 40, "1.5 eV": 32, "2 eV": 22, "3 eV": 10, "5 eV": 5.4}, "plasmonic_quality_−ε1/ε2_at_633_nm": 0.61, "colour_CIELAB": {"L*": 85, "a*": 0, "b*": 5, "C*": 5}, "sunlight_absorbed_by_an_opaque_piece_percent": 30, "daylight_through_a_10_nm_film_percent": 21, "width_of_hyperbolic_range_eV": 0.0, "absorption_of_a_small_sphere_in_water_um2_per_um3": {"400 to 700 nm": 16, "700 to 1350 nm": 3.4}, "mean_interband_ε2_from_800_to_2500_nm": 63}, "ground_state": {"method": "r²SCAN", "program": "dft", "energy_above_hull_meV_per_atom": 45, "magnetic_order": "none"}, "notes_on_the_results": {"notes": ["The free electrons' plasma energy is 4.16 eV (4.4 along a, 4.2 along b and 3.9 along c). The plasmon is given for light polarised along a, where the crystal conducts best. That polarisation's ε₁ first rises through zero at 5.34 eV, but with an ε₂ of 5.1 that is too damped to count as a plasmon. The lowest zero that is sharp, or has little loss, is the plasmon at 22.49 eV.", "For light polarised along a, the ε₂ of the transitions between bands is already over 1 at 0.3 eV, the lowest energy that is looked at, so no onset is given. A clear window, in which it stays under 1 just above the plasmon, is looked for only where the plasmon lies under 5 eV.", "At 633 nm, depending on the polarisation, it reflects 68% along a, 69% along b and 71% along c, a contrast of 3 points.", "The absorption of a small sphere of it in water has no strong, clear peak between 0.5 and 5 eV, but rises to 76 μm² per μm³ by 5 eV. The sphere's plasmon needs ε₁ near −3.5 and a small ε₂.", "From 7.34 eV to 7.85 eV, ε₁ is negative for one polarisation and positive for another, and that is the widest of several such stretches. But to count as hyperbolic it has to be larger in size than ε₂ in both, and no such range is 0.05 eV wide. Within that stretch it comes nearest at 7.56 eV, where ε is −0.18 + 5.0i along a, −0.01 + 5.1i along b and 0.47 + 5.1i along c."]}, "run_times": {"this_property": ["r²SCAN single point with independent-particle optics (16 atoms, 252 k-points, 126-point k-mesh for the optics, 266 bands, k·p interpolation between the k-points): 5.5 min on 4 vCPUs (Intel Xeon)."]}}